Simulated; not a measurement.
{"formula": "K2CdI2Br2", "space_group": "Ama2", "property": "spin–orbit splittings at the band edges", "method": {"name": "r²SCAN with spin–orbit coupling", "program": "dft", "known_error": "In our tests on 11 semiconductors with no atom heavier than tellurium, r²SCAN's split-off energies were typically 5% under the measured ones (in Carrier and Wei, arXiv:cond-mat/0403409), while its gaps are usually too narrow, and its spin splittings have had only one test against measurement (Sakano et al., arXiv:1205.3005)."}, "notes": ["The bands, and so the gap, were made self-consistent with spin–orbit coupling, with no atom moved.", "Coordinates of k are in the reciprocal axes of the conventional cell.", "The remaining notes are on the crystal's structure and ground state.", "The gap of a halide in r²SCAN+rVV10 is typically 25 to 35% too narrow, by our tests.", "With spin–orbit coupling a gap in r²SCAN+rVV10 is usually too narrow, so it needn't be nearer the real one than the gap without."], "values": {"r²SCAN_gap_without_the_coupling_eV": 3.75, "r²SCAN_gap_with_the_coupling_eV": 3.5, "valence_top_at": "near k = (0.08, 0, 0)", "conduction_bottom_at": "Γ", "valence_spin_splitting_meV": 29, "valence_spin_splitting_coefficient_α_eV_Å": 0.15, "conduction_spin_splitting_meV": 0, "conduction_spin_splitting_coefficient_α_eV_Å": 0.1}, "structure": {"cell": {"a": 11.311, "b": 11.184, "c": 8.238}, "sites": [["K", "4a", 0, 0, 0], ["K", "4b", 0.25, 0.1907, 0.4626], ["Cd", "4b", 0.25, 0.2804, 0.9608], ["I", "8c", 0.0483, 0.291, 0.1547], ["Br", "4b", 0.25, 0.0701, 0.8164], ["Br", "4b", 0.25, 0.4427, 0.7319]], "relaxed_in": "r²SCAN+rVV10", "starting_structure": "a calculated one, made by putting other elements into a structure from the Materials Project or the Crystallography Open Database and relaxing it with the learned potential PET-OMat"}, "ground_state": {"method": "r²SCAN+rVV10", "program": "dft", "energy_above_hull_meV_per_atom": 11, "magnetic_order": "none"}, "notes_on_the_results": {"notes": ["Without the coupling, neither edge is a threefold level that lies clear of the other bands, so no split-off energy is given.", "Spins at the valence edge: the next level's spin isn't opposed to the edge's. The edge and the nearest level with an opposed spin lie 29 meV apart. The edge lies 0.046 Å⁻¹ from Γ, where time reversal makes them meet, and 5.9 meV higher than the band there. Near Γ they part by 2αk, with a linear coefficient α of 0.15 eV Å along [1 0 0] and next to nothing across it. The spins keep mostly to one axis, along [0 1 0]. Their component along it makes up 92% of their squared length, with each direction of k weighted by its splitting squared. Rashba's pattern makes up 77% of the spins' squared length, with the same weights.", "Spins at the conduction edge: the band's two branches lie within 1 meV of each other. Near Γ they part by 2αk, with a linear coefficient α of 0.10 eV Å across [0 0 1] and next to nothing along it. The spins circle round the point at right angles to k, in Rashba's pattern. Their component along any one axis makes up at most 53% of their squared length, with each direction of k weighted by its splitting squared. Rashba's pattern makes up 100% of the spins' squared length, with the same weights."]}, "run_times": {"this_property": ["r²SCAN single point, 2 runs (14 atoms): 19 s (18 k-points) and 45 s (96 k-points) on 4 vCPUs (Intel Xeon).", "r²SCAN single point with band energies (14 atoms, 18 k-points, bands at 43 k-points): 24 s on 16 vCPUs (Intel Xeon).", "r²SCAN single point with band energies, 2 runs (14 atoms, 18 k-points): 38 s (bands at 10 k-points) and 46 s (bands at 15 k-points) on 4 vCPUs (Intel Xeon).", "r²SCAN+SOC single point with band energies (14 atoms, 18 k-points, with a search for the band edges over many further k-points): 2.2 min on 16 vCPUs (Intel Xeon).", "Together these used 52 vCPU-minutes."]}}